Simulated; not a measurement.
{"formula": "Rb4Y3NpS8", "space_group": "R-3m", "property": "electric field gradients and quadrupole couplings", "method": {"name": "r²SCAN+rVV10", "program": "dft", "known_error": "In our tests on 74 crystals, none a known magnet or with a U, 83 quadrupole couplings lay typically 10% from the measured ones, but small ones can be far off, and in four salts with nearly degenerate d orbitals Fe's Mössbauer splittings were mostly 1.6 to 3 times too large."}, "notes": ["The gradients are for atoms at rest. Vzz is the tensor's principal value of largest size. A coupling is the size of eQVzz/h, for the isotope's tabulated quadrupole moment Q (Stone, IAEA, INDC(NDS)-0833, 2021). A site's number counts its element's sites in the structure's order.", "Spin–orbit coupling is left out, which can move the gradients at and beside Np. In our tests it moved some heavy elements' by next to nothing, and Bi's in Bi₂Se₃ by over half.", "The gradients are those of the magnetic state, whose order, uneven filling of the orbitals or slight distortion can give a site a gradient or an asymmetry that the structure's symmetry forbids. Where it makes a site's atoms differ, the largest is given. An NQR line leaves out the hyperfine field of that order, which would split it.", "The remaining notes are on the crystal's structure and ground state.", "A partly filled 5f shell has several states in r²SCAN, and a calculation can end in one that is up to 0.1 eV per atom above the lowest, with another gap and another ranking of the magnetic orders.", "The ground state's moments on neptunium are the spins alone, without the orbital moments that spin–orbit coupling brings. The real moments on neptunium, and their order, may be quite different, or they may vanish.", "r²SCAN puts the filled 5f levels of neptunium too high and the empty ones too low, so the real gap may be much wider than r²SCAN's.", "With spin–orbit coupling a gap in r²SCAN+rVV10 is usually too narrow, so it needn't be nearer the real one than the gap without.", "r²SCAN+rVV10 can choose the wrong magnetic order, or give one to a crystal that really has none."], "caution": "The crystal's structure or ground state is in some doubt; see the notes after the results.", "values": {"sites": {"Rb1": {"Vzz_1e21_V_per_m2": -7.16, "asymmetry": 0.0, "Vzz_axis": "along c", "isotope": "87Rb", "quadrupole_coupling_size_MHz": 23.1, "highest_NQR_line_MHz": 11.6}, "Rb2": {"Vzz_1e21_V_per_m2": -6.37, "asymmetry": 0.03, "Vzz_axis": "along c", "isotope": "87Rb", "quadrupole_coupling_size_MHz": 20.6, "highest_NQR_line_MHz": 10.3}, "Y": {"Vzz_1e21_V_per_m2": 2.34, "asymmetry": 0.13}, "Np": {"Vzz_1e21_V_per_m2": null}, "S1": {"Vzz_1e21_V_per_m2": -0.37, "asymmetry": 0.0, "isotope": "33S", "quadrupole_coupling_size_MHz": 0.626, "highest_NQR_line_MHz": 0.313}, "S2": {"Vzz_1e21_V_per_m2": -0.96, "asymmetry": 0.09, "isotope": "33S", "quadrupole_coupling_size_MHz": 1.61, "highest_NQR_line_MHz": 0.806}}}, "structure": {"cell": {"a": 8.16, "c": 22.809}, "sites": [["Rb", "3a", 0, 0, 0], ["Rb", "9e", 0.5, 0, 0], ["Y", "9d", 0.5, 0, 0.5], ["Np", "3b", 0, 0, 0.5], ["S", "6c", 0, 0, 0.2312], ["S", "18h", 0.1637, 0.8363, 0.1018]], "relaxed_in": "r²SCAN+rVV10", "starting_structure": "a calculated one from the Alexandria database"}, "ground_state": {"method": "r²SCAN+rVV10", "program": "dft", "energy_above_hull_meV_per_atom": 2, "magnetic_order": "ferromagnetic", "kind_of_order_is_decided_in_this_method": false}, "notes_on_the_results": {"notes": ["In 10²¹ V/m², Vzz comes out as +18.8 (asymmetry 0.00) at Np. That isn't given as a value, since the f shell may be partly filled, and this calculation can't be relied on for which of its orbitals are filled.", "The remaining notes are on the crystal's structure and ground state.", "The magnetic order is undecided, since the lowest states are too close to rank with confidence.", "The gap depends on the order: in r²SCAN+rVV10 and on the same k-points, another state, with opposed spins and no net moment, has a gap that is 0.09 eV wider."]}, "run_times": {"this_property": ["r²SCAN+rVV10 single point with electric field gradients (16 atoms, 98 k-points, spin-polarised): 68 s on 16 vCPUs (Intel Xeon)."]}}